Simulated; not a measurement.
{"film": "amorphous In₂O₃", "defect": "one added H", "method": "Plane-wave PAW DFT in VASP 6.6.1, with the potentials In_d, Ga_d_GW, Zn, O and H, at 450 eV, in a periodic amorphous cell of about 72 metal atoms, made self-consistent at the one k-point (¼, ¼, ¼). Each run begins with a rough one in PBEsol, which in a charged cell gives a BRMIX warning, as it starts from neutral atoms. Every run is a single point at a structure that r²SCAN relaxed in our DFT code, in a cell that a learned potential had quenched. A defect's structure is a minimum from a search about one site. It needn't be the lowest there, nor its charge the stable one. The cell has one defect for about 100 O, and a uniform background cancels any charge. Its O are matched to the perfect film's by the least movement, which also names any vacant site, and a distance from the defect is from the nearest of that site and its H. The O K edge is the absorption of X-rays by one O's 1s electron, in the dipole approximation, as the mean of three polarisations. The cell is made self-consistent, without spin, with a whole 1s electron or half of one taken from that O and from the cell, in the meta-GGA r²SCAN or LAK. With that density held, the empty levels are found at four special k-points. A line's energy is its level, plus the cost in total energy of the whole hole in the same functional, plus one constant for each method, which puts crystalline ZnO's highest peak at 537.6 eV, the median of seven published spectra, which span 1.1 eV. Lines are Gaussians, 1 eV wide at half height, and there are no vibrations or excitations of a second electron. Everything is for 528 to 548 eV. The edge is where the cross-section first reaches 0.25 Mb, the mean energy is weighted by it, and a peak is a maximum that stands out by 3% of the highest. An initial-state shift is the depth of r²SCAN's 1s level with no hole, less the mean in the perfect cell. For that, the levels of the half of the atoms that lie furthest from the defect are aligned with the perfect cell's. The O is the hydroxyl's, or at a vacancy the one within 4 Å whose level the vacancy changes most, up or down. It's compared with the O at the same site of the perfect film. A film's spectrum would be the mean over all its O. The initial-state shifts aren't corrected for the charged defect's periodic images or background. In, Ga and Zn count as bonded to O within 2.65, 2.35 and 2.5 Å, and to H within 2.45, 2.2 and 2.25, and H to O within 1.3.", "film's_making": "The film is modelled by 7 cubic, periodic and stoichiometric cells of 180 atoms, with no surface and no hydrogen of their own. A learned potential cooled each from a melt, at 30 K/ps from 1,900 to 700 K, at no pressure. Most compositions were cooled more slowly, but those like this one then tend to crystallise. 5 more of this film's cells were dropped for beginning to crystallise. r²SCAN relaxed the cells to zero pressure, though a cube keeps a shear stress of about 1 GPa, and aged them: it put a vacancy (neutral, and +2) or a proton at each O, or a hydride beside each metal atom, relaxed, undid that and relaxed again, and kept any form that was over 0.04 eV lower with no O–O or metal–metal bond. A wider search can still find lower ones. A sputtered or ALD film isn't made so, and its structure may differ.", "known_errors": "At three sites in r²SCAN with a whole hole, a 3×3×3 mesh in place of the four k-points changed the cross-section by 1% on average, and moved the edge and peaks by at most 0.1 eV, though a faint peak can come or go. No larger cell was tried, and no second code has repeated a spectrum.", "lab_check": "Six measured peaks of crystalline β-Ga₂O₃, In₂O₃ and Mg(OH)₂ were compared with our nearest ones. On the scale that we had fixed beforehand, from the highest peaks of ZnO and MgO, r²SCAN's with a whole hole were 1.0 eV off on average, or 30% of the peaks' spacing, which misses our bar of 15%. That matched different peaks of MgO, so after seeing the spectra we set the scale here on ZnO alone. On it the miss is 0.5 eV (15%) with a whole hole in either functional, which is no fresh test. Half a hole does as well on the oxides, but gives no separate first peak in the hydroxide. The heights weren't checked, and we found no measured spectrum of a film like these or of a defect.", "series": "O K edges: added H atoms in amorphous In₂O₃", "cell": {"name": "cell 3, site 75", "atoms_with_no_defect": "In72 O108", "side_Å": 13.46, "film's_density_g/cm³": 6.77}, "charge": "+1", "hydrogen_is": "a hydroxyl", "atoms_within_4_Å_of_the_defect_or_described_below,_by_their_numbers_in_this_cell,_xyz_in_Å": "H 180: 0.00 0.00 0.00; O 109: 0.49 0.86 0.12; O 149: -0.34 -1.66 -0.26; In 28: 2.47 0.28 -0.60; In 0: -0.83 2.50 -0.55; O 169: -0.73 -0.66 2.58; O 164: 1.26 -0.03 -2.47; In 61: 1.27 0.05 2.48; O 84: -2.34 1.55 0.61; In 11: -2.40 -1.50 -0.81; In 16: 0.71 -2.18 -2.04; In 32: 0.01 -2.98 1.28; O 75: -1.26 -1.38 -2.72; O 96: 2.65 -1.79 -0.90; In 42: -1.77 1.23 2.61; In 34: -0.61 0.68 -3.29; O 160: 3.06 0.56 1.45; O 115: 0.29 1.84 2.92; O 90: 1.83 -2.10 2.12; O 98: -1.92 1.93 -2.27; O 173: -3.11 -2.23 0.99", "O": "atom 109", "is": "a hydroxyl's O", "neighbours_(and_how_many_O_each_metal_has)": "In at 2.20 Å (5 O), In at 2.21 Å (5 O), In at 2.62 Å (6 O); H at 0.995 Å", "from_the_defect_Å": 1.0, "in_the_perfect_film": "In at 2.08 Å (5 O), In at 2.08 Å (5 O), In at 2.30 Å (6 O)", "moved_from_there_Å": 0.2, "initial-state_shift_in_r²SCAN_eV": 0.89, "of_which_the_change_from_the_perfect_film_eV": 1.56, "absorption_in_the_perfect_film": {"cross-section_in_Mb_at_every_0.5_eV_from_528_eV": {"r²SCAN, whole hole": "0.00 0.00 0.01 0.05 0.11 0.22 0.39 0.54 0.64 0.75 0.74 0.65 0.58 0.59 0.63 0.59 0.57 0.65 0.76 0.75 0.65 0.57 0.54 0.55 0.55 0.47 0.41 0.42 0.41 0.37 0.38 0.38 0.34 0.31 0.33 0.32 0.30 0.31 0.36 0.42 0.44", "r²SCAN, half a hole": "0.00 0.01 0.04 0.09 0.18 0.28 0.39 0.50 0.66 0.78 0.79 0.76 0.71 0.72 0.71 0.66 0.70 0.81 0.90 0.86 0.77 0.70 0.70 0.75 0.67 0.53 0.52 0.54 0.48 0.46 0.48 0.43 0.38 0.39 0.38 0.33 0.33 0.37 0.43 0.47 0.47", "LAK, whole hole": "0.00 0.00 0.02 0.06 0.12 0.23 0.38 0.53 0.63 0.73 0.73 0.65 0.61 0.61 0.61 0.58 0.57 0.65 0.73 0.72 0.63 0.55 0.52 0.53 0.54 0.48 0.42 0.41 0.39 0.35 0.36 0.37 0.32 0.30 0.32 0.31 0.29 0.31 0.36 0.41 0.43"}, "peaks_in_eV_(and_Mb)": {"r²SCAN, whole hole": "532.7 (0.77), 535.0 (0.63), 537.2 (0.77)", "r²SCAN, half a hole": "532.7 (0.79), 537.1 (0.90), 539.5 (0.75), 541.3 (0.54)", "LAK, whole hole": "532.7 (0.75), 537.2 (0.74), 545.2 (0.32)"}, "edge_eV": {"r²SCAN, whole hole": 530.6, "r²SCAN, half a hole": 530.36, "LAK, whole hole": 530.59}, "mean_energy_eV": {"r²SCAN, whole hole": 538.14, "r²SCAN, half a hole": 538.2, "LAK, whole hole": 538.1}}, "absorption_with_the_defect": {"cross-section_in_Mb_at_every_0.5_eV_from_528_eV": {"r²SCAN, whole hole": "0.00 0.00 0.00 0.00 0.00 0.00 0.01 0.02 0.07 0.17 0.34 0.52 0.62 0.72 0.70 0.57 0.57 0.75 0.97 1.03 1.07 1.18 1.24 1.18 0.87 0.64 0.62 0.57 0.49 0.42 0.33 0.28 0.31 0.35 0.35 0.35 0.35 0.35 0.37 0.36 0.33", "r²SCAN, half a hole": "0.00 0.00 0.00 0.00 0.00 0.00 0.02 0.05 0.12 0.22 0.34 0.46 0.61 0.72 0.63 0.56 0.60 0.74 0.77 0.72 0.77 0.86 1.01 1.20 1.20 1.16 1.20 1.08 0.86 0.62 0.43 0.40 0.42 0.43 0.45 0.44 0.42 0.43 0.43 0.39 0.37", "LAK, whole hole": "0.00 0.00 0.00 0.00 0.00 0.00 0.00 0.02 0.06 0.15 0.30 0.48 0.60 0.71 0.74 0.63 0.60 0.74 0.94 1.05 1.11 1.19 1.17 1.12 0.88 0.63 0.58 0.56 0.49 0.42 0.36 0.29 0.30 0.34 0.34 0.34 0.34 0.34 0.36 0.36 0.33"}, "peaks_in_eV_(and_Mb)": {"r²SCAN, whole hole": "534.7 (0.73), 539.1 (1.25), 547.1 (0.37)", "r²SCAN, half a hole": "534.5 (0.72), 536.8 (0.77), 539.7 (1.23), 540.9 (1.20), 545.1 (0.45)", "LAK, whole hole": "534.8 (0.74), 538.6 (1.19)"}, "edge_eV": {"r²SCAN, whole hole": 532.75, "r²SCAN, half a hole": 532.64, "LAK, whole hole": 532.86}, "mean_energy_eV": {"r²SCAN, whole hole": 539.24, "r²SCAN, half a hole": 539.76, "LAK, whole hole": 539.24}}, "change_from_the_perfect_film_eV": {"edge": {"r²SCAN, whole hole": 2.15, "r²SCAN, half a hole": 2.28, "LAK, whole hole": 2.27}, "mean energy": {"r²SCAN, whole hole": 1.1, "r²SCAN, half a hole": 1.57, "LAK, whole hole": 1.14}}, "run_times": ["r²SCAN ground state, with core levels and field gradients, in VASP, 2 runs (180 to 181 atoms): 461 to 530 s each on 16 vCPUs (AMD EPYC, Intel Xeon).", "r²SCAN single point with a core hole, and its absorption at that density, in VASP, 2 runs (180 to 181 atoms): 1,450 to 2,169 s each on 16 vCPUs (AMD EPYC, Intel Xeon).", "r²SCAN single point with half a core hole, and its absorption at that density, in VASP, 2 runs (180 to 181 atoms): 2,004 to 2,095 s each on 16 vCPUs (AMD EPYC, Intel Xeon).", "LAK single point with a core hole, and its absorption at that density, in VASP, 2 runs (180 to 181 atoms): 1,951 to 2,241 s each on 16 vCPUs (Intel Xeon).", "LAK ground state, with core levels and field gradients, in VASP, 2 runs (180 to 181 atoms): 761 to 860 s each on 16 vCPUs (AMD EPYC, Intel Xeon)."]}